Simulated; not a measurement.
{"formula": "LaMgSn", "space_group": "P4/nmm", "property": "Bader charges", "method": {"name": "r²SCAN, with Bader's analysis of the density", "program": "our DFT code", "known_error": "In our tests on over 100 crystals, our DFT code's and VASP's mean charges of an element differed by 0.01 e in the median, and by about 0.3 e at most, in perchlorates, where our DFT code's match a calculation with all the electrons."}, "notes": ["A Bader charge is not an oxidation state: in a salt it's usually smaller, and in an alloy it also counts how the atoms share the space.", "Our own script averages the atoms' charges, and gives any maximum of the density on a bond between two like atoms of a non-metal or metalloid to those atoms.", "Electrons between the atoms, as in an electride, count as an atom's unless the density has a maximum there.", "The values leave out spin–orbit coupling.", "The remaining notes are on the crystal's structure and ground state.", "r²SCAN can give a metal moments that are too large, or that the real one lacks, and can choose the wrong order."], "values": {"mean_charges_e": {"La": 1.2, "Mg": 1.43, "Sn": -2.63}, "mean_basin_volumes_Å3": {"La": 28.4, "Mg": 8.1, "Sn": 49.0}}, "structure": {"origin_choice": 2, "cell": {"a": 4.581, "c": 8.151}, "sites": [["La", "2c", 0.25, 0.25, 0.3506], ["Mg", "2a", 0.75, 0.25, 0], ["Sn", "2c", 0.25, 0.25, 0.7683]], "relaxed_in": "r²SCAN", "starting_structure": "a calculated one from the Alexandria database"}, "ground_state": {"method": "r²SCAN", "program": "our DFT code", "energy_above_hull_meV_per_atom": 16, "magnetic_order": "ferromagnetic"}, "notes_on_the_results": {"notes": ["The remaining notes are on the crystal's structure and ground state.", "The crystal lies 16 meV per atom above another structure of this formula, one built by analogy with a form of PrMgSn, in space group I4/mmm."]}, "run_times": {"this_property": ["Our DFT code, r²SCAN single point with Bader charges (6 atoms, 512 k-points, spin-polarised): 85 s on 4 vCPUs (Intel Xeon)."]}}